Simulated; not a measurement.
{"formula": "ZrMoC2", "space_group": "R-3m", "property": "relaxed structure and formation energy", "method": {"name": "r²SCAN", "program": "dft", "known_error": "On alloys and other crystals with few anions or none in our tests, it missed measured formation enthalpies by 0.05 eV per atom and volumes by 1.5% on average. Its competing phases and elements may have used any of our builds. Put on one zero, their energies agreed within 0.13 meV per atom in nine of ten, but about one magnetic run in fifty ended in another state."}, "notes": ["A learned potential took the relaxation's first steps, and DFT finished it. No distortion of lower symmetry was looked for, except any that an order of spins or orbitals brings, so the crystal may be unstable against one.", "The hull is built from a list of measured and predicted phases of these elements, in the same method. Most of those were relaxed by a learned potential and then loosely by DFT, which in a few left the potential's cell as it was.", "In our tests the cohesive energies of 22 transition metals missed by 0.4 eV per atom on average, and a compound carries its elements' errors in proportion.", "The states at the Fermi level are averaged over about 0.1 eV.", "The formation energy is relative to ω-Zr (lower in r²SCAN than its usual form), bcc Mo and graphite.", "The relaxed crystal is itself among the listed phases, one from the Materials Project."], "values": {"formation_energy_eV_per_atom": -0.486, "energy_above_hull_meV_per_atom": 103, "cohesive_energy_eV_per_atom": 7.12, "band_gap_eV": 0.0, "states_at_fermi_level_per_eV_per_atom": 0.31, "unenhanced_sommerfeld_coefficient_mJ_per_K2_per_mol_of_atoms": 0.73, "density_g_per_cm3": 7.62, "volume_Å3_per_atom": 11.51, "magnetic_order": "none", "dimensions_of_bonding": 3, "is_polar": false, "nearest_neighbours_Å": {"Mo–C": 2.21, "Zr–C": 2.3}, "neighbours": {"Zr": "6 C at 2.30 Å, 6 Zr at 3.19 Å and 6 Mo at 3.20 Å [ZrC₆ octahedron]", "Mo": "6 C at 2.21 Å, 6 Mo at 3.19 Å and 6 Zr at 3.20 Å [MoC₆ octahedron]", "C": "3 Mo at 2.21 Å and 3 Zr at 2.30 Å"}, "lowest_mixture_of_other_formulas": [{"formula": "MoC", "space_group": "P-6m2", "share_of_atoms": 0.5, "formation_energy_eV_per_atom": -0.159, "structure_is_from": "the Materials Project"}, {"formula": "ZrC", "space_group": "Fm-3m", "share_of_atoms": 0.5, "formation_energy_eV_per_atom": -1.003, "structure_is_from": "the Materials Project"}], "energy_above_that_mixture_meV_per_atom": 95}, "structure": {"cell": {"a": 3.189, "c": 15.683}, "sites": [["Zr", "3a", 0, 0, 0], ["Mo", "3b", 0, 0, 0.5], ["C", "6c", 0, 0, 0.2449]], "relaxed_in": "r²SCAN", "before_relaxation": {"source": "a calculated one from the Materials Project", "space_group": "R-3m", "cell": {"a": 3.201, "c": 15.757}, "sites": [["Zr", "3a", 0, 0, 0], ["Mo", "3b", 0, 0, 0.5], ["C", "6c", 0, 0, 0.2444]]}}, "notes_on_the_results": {"notes": ["Through its 6 C, Zr shares edges with 6 Zr and 6 Mo, and corners with 6 Mo. Through its 6 C, Mo shares edges with 6 Zr and 6 Mo, and corners with 6 Zr.", "The crystal lies 103 meV per atom above another structure of this formula, one from our own calculations in space group P6_3/mmc. That structure has a formation energy of −0.589 eV per atom and 11.4 Å³ per atom, and is listed with 8 atoms in its primitive cell. On its own mesh of k-points, that structure's gap is zero in r²SCAN.", "No lower state came from starting with parallel or opposed spins."]}, "run_times": {"relaxation_and_ground_state": ["The learned potential PET-MAD, first guess at the structure, which DFT may not use (4 atoms): 19 s on 4 vCPUs (AMD EPYC).", "r²SCAN single point, 6 runs: from 5 s (4 atoms, 864 k-points, light settings) to 12 s (8 atoms, 432 k-points, spin-polarised, light settings) on 4 vCPUs (AMD EPYC), summing to 47 s.", "r²SCAN single point, 2 runs (8 atoms, 432 k-points, spin-polarised, light settings): 7 to 10 s each on 16 vCPUs (AMD EPYC).", "r²SCAN relaxation (4 atoms, 864 k-points, 5 steps): 11 s on 4 vCPUs (AMD EPYC).", "r²SCAN relaxation (4 atoms, 5,324 k-points, 5 steps): 16 s on 16 vCPUs (AMD EPYC).", "r²SCAN single point with band energies (4 atoms, 864 k-points, bands at 522 k-points): 13 s on 4 vCPUs (AMD EPYC).", "Together these used 15 vCPU-minutes."]}}